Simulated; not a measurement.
{"formula": "Ba2CdTe3", "space_group": "Pnma", "property": "band gap", "method": {"name": "HSE06, without phonons or spin–orbit coupling, but for the values that name the coupling", "program": "dft", "known_error": "In our tests on 150 semiconductors to which it gave 1 to 4 eV, HSE06 missed the measured gap by 0.3 eV on average, and was up to about 1 eV too narrow in ionic ones."}, "notes": ["The change that spin–orbit coupling makes to the gap is from HSE06 made self-consistent with it.", "HSE06's band edges weren't searched for again with the coupling, so its gap with that may really be narrower.", "In our tests on 16 gaps under 4 eV, HSE06 with the coupling was 0.2 eV narrower than measured on average, and it can be 1 eV narrower in an ionic crystal."], "caution": "The crystal's structure or ground state is in some doubt; see the notes after the results.", "structure": {"cell": {"a": 9.846, "b": 4.761, "c": 19.136}, "sites": [["Ba", "4c", 0.0734, 0.25, 0.2133], ["Ba", "4c", 0.2463, 0.25, 0.9616], ["Cd", "4c", 0.1301, 0.25, 0.6357], ["Te", "4c", 0.0115, 0.25, 0.403], ["Te", "4c", 0.1936, 0.25, 0.7794], ["Te", "4c", 0.3872, 0.25, 0.5714]], "relaxed_in": "r²SCAN+rVV10", "starting_structure": "a measured one from the Crystallography Open Database"}, "values": {"band_gap_eV": 2.16, "gap_type": "direct", "valence_top_at": "Γ", "conduction_bottom_at": "Γ", "least_direct_gap_eV": 2.16, "band_gap_with_spin_orbit_eV": 1.9, "least_direct_gap_with_spin_orbit_eV": 1.9}, "ground_state": {"method": "r²SCAN+rVV10", "program": "dft", "energy_above_hull_meV_per_atom": 0, "band_gap_eV": 1.79, "band_gap_with_spin_orbit_eV": 1.56, "magnetic_order": "none"}, "notes_on_the_results": {"notes": ["The remaining notes are on the crystal's structure and ground state.", "The ground state's band edges weren't searched for again with spin–orbit coupling, so its gap with that may be too wide."]}, "run_times": {"this_property": ["HSE06 single point with band energies (24 atoms, 8 k-points, bands at 3 k-points): 56 s on 32 vCPUs (AMD EPYC).", "HSE06 single point (24 atoms, 6 k-points): 55 s on 32 vCPUs (Intel Xeon).", "HSE06+SOC single point (24 atoms, 6 k-points): 1.8 min on 32 vCPUs (AMD EPYC).", "Together these used 1.9 vCPU-hours."]}}